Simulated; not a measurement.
{"formula": "Pt5SnSi", "space_group": "P4/mmm", "property": "band gap", "method": {"name": "HSE06, without phonons or spin–orbit coupling, but for the values that name the coupling", "program": "dft", "known_error": "In our tests HSE06 closed several narrow gaps, of up to 0.3 eV, and an optical one of 0.75 eV. A zero can also be false where the real crystal has a lower symmetry."}, "values": {"band_gap_eV": 0.0, "band_gap_with_spin_orbit_eV": 0.0}, "structure": {"cell": {"a": 3.978, "c": 7.042}, "sites": [["Pt", "1a", 0, 0, 0], ["Pt", "4i", 0, 0.5, 0.2956], ["Sn", "1c", 0.5, 0.5, 0], ["Si", "1b", 0, 0, 0.5]], "relaxed_in": "r²SCAN", "starting_structure": "a calculated one from the Materials Project"}, "ground_state": {"method": "r²SCAN", "program": "dft", "energy_above_hull_meV_per_atom": 0, "band_gap_eV": 0.0, "band_gap_with_spin_orbit_eV": 0.0, "magnetic_order": "none"}, "notes_on_the_results": {"notes": ["When HSE06 is made self-consistent with spin–orbit coupling, there is still no gap."]}, "run_times": {"this_property": ["HSE06 single point with band energies (7 atoms, 128 k-points, bands at 4 k-points): 57 s on 16 vCPUs (AMD EPYC).", "r²SCAN+SOC single point with band energies (7 atoms, 294 k-points, with a search for the band edges over many further k-points): 11 s on 16 vCPUs (AMD EPYC).", "HSE06+SOC single point with band energies (7 atoms, 128 k-points, bands at 2 k-points): 3.5 min on 16 vCPUs (AMD EPYC).", "Together these used 74 vCPU-minutes."]}}